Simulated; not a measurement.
{"formula": "VMoSi4", "space_group": "C2/m", "property": "relaxed structure and formation energy", "method": {"name": "r²SCAN", "program": "dft", "known_error": "On alloys and other crystals with few anions or none in our tests, it missed measured formation enthalpies by 0.05 eV per atom and volumes by 1.5% on average. Its competing phases and elements may have used any of our builds. Put on one zero, their energies agreed within 0.13 meV per atom in nine of ten, but about one magnetic run in fifty ended in another state."}, "notes": ["A learned potential took the relaxation's first steps, and DFT finished it. No distortion of lower symmetry was looked for, except any that an order of spins or orbitals brings, so the crystal may be unstable against one.", "The hull is built from a list of measured and predicted phases of these elements, in the same method. Most of those were relaxed by a learned potential and then loosely by DFT, which in a few left the potential's cell as it was.", "In our tests the cohesive energies of 22 transition metals missed by 0.4 eV per atom on average, and a compound carries its elements' errors in proportion.", "The states at the Fermi level are averaged over about 0.1 eV.", "A label such as Si1 counts that element's sites, in the structure's order.", "The formation energy is relative to bcc V, bcc Mo and diamond Si."], "values": {"formation_energy_eV_per_atom": -0.429, "energy_above_hull_meV_per_atom": 38, "cohesive_energy_eV_per_atom": 5.26, "band_gap_eV": 0.0, "states_at_fermi_level_per_eV_per_atom": 0.34, "unenhanced_sommerfeld_coefficient_mJ_per_K2_per_mol_of_atoms": 0.79, "density_g_per_cm3": 5.53, "volume_Å3_per_atom": 12.97, "magnetic_order": "none", "dimensions_of_bonding": 3, "is_polar": false, "nearest_neighbours_Å": {"Si–Si": 2.55, "V–Si": 2.55, "Mo–Si": 2.6}, "neighbours": {"V": "10 Si (4 at 2.55, 4 at 2.56 and 2 at 2.60 Å), 2 Mo at 3.15 Å and 2 V at 3.17 Å", "Mo": "10 Si (8 at 2.60 and 2 at 2.62 Å), 2 V at 3.15 Å and 2 Mo at 3.17 Å", "Si1": "5 Si (2 at 2.55, 1 at 2.57 and 2 at 2.60 Å), 3 V (2 at 2.56 and 1 at 2.60 Å) and 2 Mo at 2.60 Å", "Si2": "2 V at 2.55 Å, 5 Si (1 at 2.57, 2 at 2.60 and 2 at 2.65 Å) and 3 Mo (2 at 2.60 and 1 at 2.62 Å)"}, "lowest_mixture_of_other_formulas": [{"formula": "MoSi2", "space_group": "I4/mmm", "share_of_atoms": 0.5, "formation_energy_eV_per_atom": -0.471, "structure_is_from": "the Materials Project"}, {"formula": "VSi2", "space_group": "P6_222", "share_of_atoms": 0.5, "formation_energy_eV_per_atom": -0.464, "structure_is_from": "the Materials Project"}], "energy_above_that_mixture_meV_per_atom": 38}, "structure": {"cell": {"a": 8.4, "b": 3.168, "c": 6.31, "beta": 112.03}, "sites": [["V", "2a", 0, 0, 0], ["Mo", "2c", 0, 0, 0.5], ["Si", "4i", 0.3342, 0, 0.1619], ["Si", "4i", 0.336, 0, 0.6734]], "relaxed_in": "r²SCAN", "before_relaxation": {"source": "a calculated one from the Alexandria database", "space_group": "C2/m", "cell": {"a": 8.463, "b": 3.186, "c": 6.351, "beta": 112.01}, "sites": [["V", "2a", 0, 0, 0], ["Mo", "2c", 0, 0, 0.5], ["Si", "4i", 0.334, 0, 0.1622], ["Si", "4i", 0.336, 0, 0.6731]]}}, "notes_on_the_results": {"notes": ["Another structure of this formula, one from the Materials Project in space group P2, lies 23 meV per atom below the crystal. That structure has a formation energy of −0.452 eV per atom and 12.9 Å³ per atom, and is listed with 18 atoms in its primitive cell. On its own mesh of k-points, that structure's gap is zero in r²SCAN.", "No lower state came from starting with parallel or opposed spins."]}, "run_times": {"relaxation_and_ground_state": ["The learned potential PET-OMat, first guess at the structure, which DFT may not use (6 atoms): 10 s on 4 vCPUs (AMD EPYC).", "r²SCAN single point, 7 runs (6 atoms): from 8 s (480 k-points, light settings) to 19 s (480 k-points, spin-polarised, light settings) on 4 vCPUs (Intel Xeon), summing to 90 s.", "r²SCAN single point, 4 runs (12 atoms, spin-polarised, light settings): from 6 s to 14 s (both of those: 256 k-points) on 16 vCPUs, summing to 39 s.", "r²SCAN relaxation, 2 runs (6 atoms): 7 s (1,152 k-points, 4 steps) and 10 s (480 k-points, 6 steps) on 16 vCPUs.", "r²SCAN single point with band energies (6 atoms, 576 k-points, bands at 869 k-points): 7 s on 16 vCPUs (AMD EPYC).", "Together these used 23 vCPU-minutes."]}}